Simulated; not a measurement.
{"formula": "TiVW4", "space_group": "C2/m", "property": "electric field gradients and quadrupole couplings", "method": {"name": "r²SCAN", "program": "dft", "known_error": "In our tests on 74 crystals, none a known magnet or with a U, 83 quadrupole couplings lay typically 10% from the measured ones, but small ones can be far off, and in four salts with nearly degenerate d orbitals Fe's Mössbauer splittings were mostly 1.6 to 3 times too large."}, "notes": ["The gradients are for atoms at rest. Vzz is the tensor's principal value of largest size. A coupling is the size of eQVzz/h, for the isotope's tabulated quadrupole moment Q (Stone, IAEA, INDC(NDS)-0833, 2021). A site's number counts its element's sites in the structure's order.", "Spin–orbit coupling is left out, which can move the gradients at and beside W. In our tests it moved some heavy elements' by next to nothing, and Bi's in Bi₂Se₃ by over half.", "We haven't compared a gradient at W1 and W2 with measurement, so the known error doesn't cover it.", "The gradients are those of the magnetic state, whose order, uneven filling of the orbitals or slight distortion can give a site a gradient or an asymmetry that the structure's symmetry forbids. Where it makes a site's atoms differ, the largest is given. An NQR line leaves out the hyperfine field of that order, which would split it."], "caution": "Some of these results are doubtful; see the notes after them.", "values": {"sites": {"Ti": {"Vzz_1e21_V_per_m2": 0.52, "asymmetry": 0.86, "isotope": "49Ti", "quadrupole_coupling_size_MHz": 3.13, "highest_NQR_line_MHz": 0.618}, "V": {"Vzz_1e21_V_per_m2": 1.51, "asymmetry": 0.17, "Vzz_axis": "along c (towards a neighbouring Ti)", "isotope": "51V", "quadrupole_coupling_size_MHz": 1.9, "highest_NQR_line_MHz": 0.406}, "W1": {"Vzz_1e21_V_per_m2": -3.99, "asymmetry": 0.83}, "W2": {"Vzz_1e21_V_per_m2": 3.64, "asymmetry": 0.6}}}, "structure": {"cell": {"a": 9.427, "b": 4.419, "c": 5.466, "beta": 125.42}, "sites": [["Ti", "2a", 0, 0, 0], ["V", "2c", 0, 0, 0.5], ["W", "4i", 0.3294, 0, 0.6589], ["W", "4i", 0.3369, 0, 0.1661]], "relaxed_in": "r²SCAN", "starting_structure": "a calculated one from the Alexandria database"}, "ground_state": {"method": "r²SCAN", "program": "dft", "energy_above_hull_meV_per_atom": 13, "magnetic_order": "ferromagnetic", "kind_of_order_is_decided_in_this_method": false}, "notes_on_the_results": {"notes": ["By Löwdin's projections, V's d orbitals hold 3.92 electrons, and dxy + dx²−y² − (dxz + dyz)/2 − dz² is −0.01, with z along the axis of Vzz. These counts move charge from anions to cations, so they compare only between sites with like neighbours, and to about 0.03 electron. A positive imbalance makes Vzz more positive, but uneven p orbitals, which aren't counted, often outweigh it.", "At Ti, W1 and W2, a coarser mesh of k-points may change the gradient by up to a quarter, or by 0.04 × 10²¹ V/m² where it is small.", "Where the asymmetry is near 1, Vzz's sign and axis say little.", "The remaining notes are on the crystal's structure and ground state.", "The magnetic order is undecided, since the lowest states are too close to rank with confidence. DFT often gives a metal weak moments that the real one lacks, so this one's may not be real."]}, "run_times": {"this_property": ["r²SCAN single point with electric field gradients, 2 runs (6 atoms, spin-polarised): 74 s (2,025 k-points) and 2.5 min (4,500 k-points) on 16 vCPUs (AMD EPYC).", "r²SCAN single point (6 atoms, 1,080 k-points, spin-polarised): 44 s on 16 vCPUs (AMD EPYC).", "Together these used 72 vCPU-minutes."]}}